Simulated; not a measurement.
{"series": "Slip in L1₀ FePt", "what_changes": "the fault or slip", "about": "These values are gathered from the members' own records, and the series may have further members that aren't given here. A pair of members is compared in the methods that have both. The methods disagree on it if two put it in opposite orders, each by more than any stated margin, and it's otherwise too close to tell if one is within that margin. Signs are counted likewise. A percentage is null where the mean size is within the margin. Agreement between methods doesn't show that they're right.", "quantities": [{"quantity": "the highest energy on the straight path, in mJ/m²", "methods_and_checks": ["The energy of slip hasn't been checked against measurements."], "members": [{"member": "slip by 1/2[1 -1 0] on (1 1 1)"}, {"member": "slip by 1/2[1 0 -1] on (1 1 1)"}, {"member": "slip by 1/6[1 1 -2] on (1 1 1)"}]}, {"quantity": "the highest energy on the path that relaxes sideways, in mJ/m²", "methods_and_checks": ["The energy of slip hasn't been checked against measurements."], "members": [{"member": "slip by 1/2[1 -1 0] on (1 1 1)"}, {"member": "slip by 1/2[1 0 -1] on (1 1 1)"}]}]}